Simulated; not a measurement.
{"property": "migration barrier, by several methods", "host": "Al2O3", "host_structure": "corundum", "defect": "interstitial Au", "charge": 1, "unpaired_electrons": 0, "definition": "The highest point of the lowest path that was found on which the guest can travel without end in at least one direction, counted from the defect's lowest form (a form is a relaxed local minimum), at a fixed charge and spin. As for diffusion in equilibrium, the path needn't pass through that form, though a guest that starts there has to get out of it first. The guest may take a host atom's site while that atom stays beside it (within 3.3 Å for the lowest form, unless the path has a lower one, and about 4.7 Å on the way, or 0.3 Å more in the larger cell). It leaves out the energy to form the defect, and any trapping at others. That path is r²SCAN's, for travel in all three dimensions. A rough first look in r²SCAN tried the charges +3, +1 and −1. This one was taken as the lowest of those over part of the gap. It needn't be the stable one at a given Fermi level.", "in_every_method": "The structures are r²SCAN's, in fixed supercells on the host's r²SCAN lattice, and the other methods' values are at those. A method shares the doubts of those that it builds on. There is no zero-point, thermal or spin–orbit term, and the two functionals have no added dispersion term. The values are for supercells with no spin polarisation, and a state with opposite moments on two parts of the defect can be lower. A charged cell has a uniform background, and no correction, which would nearly cancel in a barrier.", "check_against_measurements": "The only measured barriers of interstitials in oxides were of H, Li and He in TiO₂, SnO₂ and In₂O₃. The methods agreed far better with each other than with those. The search can miss a lower form or path, which no later method would mend, and a measured barrier can include trapping or be along a harder direction.", "methods": [{"method": "r²SCAN", "program": "dft", "how": "Plane-wave PAW DFT, on the host's r²SCAN lattice, with the supercell fixed and all atoms free. Forms were relaxed from many starts and joined by climbing-image elastic bands, in r²SCAN at 420 eV, in 80 sites with one mean-value k-point. The search then went on from its low forms and hops in 270 sites with the Γ point. In all it took 95 relaxations and 73 bands in r²SCAN. r²SCAN's barrier is from single points on the deciding structures, at 520 eV with one mean-value k-point. Those runs were made earlier, and aren't among the times below.", "known_error": "It missed 5 measured barriers in oxides by 0.42 eV on average (at worst 1.16 too low).", "barrier_eV": 1.22}, {"method": "HSE06", "program": "dft", "how": "r²SCAN's value, plus the change from r²SCAN to HSE06 in self-consistent single points, in 80 sites at 520 eV with one mean-value k-point.", "known_error": "It missed 5 measured barriers in oxides by 0.44 eV on average (at worst 1.17 too low).", "barrier_eV": 1.37}, {"method": "RPA+ on r²SCAN's orbitals", "program": "dft", "how": "r²SCAN's value, plus the change from r²SCAN to exact exchange with random-phase correlation and a local short-range correction, evaluated once on r²SCAN's orbitals. That is for the whole cell of 80 sites at 500 eV, without the cores' correlation, at the one k-point (½, ½, 0).", "known_error": "It missed 5 measured barriers in oxides by 0.47 eV on average (at worst 1.16 too low). Another k-point moved its change by up to 0.24 eV in a test with a small gap, and by 0.03 or less in four others.", "barrier_eV": 1.43, "each_run_with_its_scf": ["5.7 minutes on 32 vCPUs, with 14 GiB", "5.4 minutes on 32 vCPUs, with 14 GiB"]}, {"method": "RPA+ on HSE06's orbitals", "program": "dft", "how": "HSE06's value, plus the change from HSE06 to exact exchange with random-phase correlation and a local short-range correction, evaluated once on HSE06's orbitals. That is for the whole cell of 80 sites at 500 eV, without the cores' correlation, at the one k-point (½, ½, 0).", "known_error": "It missed 5 measured barriers in oxides by 0.47 eV on average (at worst 1.16 too low). Other k-points moved its change by up to 0.05 eV in five hops in Si and Ge.", "barrier_eV": 1.42, "each_run_with_its_scf": ["6.6 minutes on 32 vCPUs, with 20 GiB", "9.0 minutes on 32 vCPUs, with 20 GiB"]}, {"method": "CCSD(T) embedded in RPA+", "program": "dft", "how": "The value in RPA+ on HSE06's orbitals, plus the change when coupled cluster with singles, doubles and perturbative triples replaces it for a region around the defect, in the same cell and at the same k-point. It keeps about 8 to 11 virtual natural orbitals for each occupied one, with an MP2 correction for more. The rest of the crystal stays in RPA+.", "known_error": "It missed 5 measured barriers in oxides by 0.46 eV on average (at worst 1.13 too low). A larger region or more virtual orbitals moved it by up to 0.03 eV in five simple closed-shell hops.", "why_null": "It wasn't run, since a region of whole shells, with all the nearest neighbours of the atoms that change, would have over about 48 occupied orbitals, the limit that was set for these machines' memory.", "barrier_eV": null}], "structures": {"about": "r²SCAN's places in the smaller cell, in Å, of the atoms near the change, at the minimum and then at the saddle, where like atoms are paired by nearness. The saddle needn't lie beside the minimum, so the arrows needn't show a single hop, and an atom's periodic image may be nearer to the guest than the place that is shown.", "unit_cell_ang": [[4.759, 0.0, 0.0], [-2.379, 4.121, 0.0], [0.0, 0.0, 12.995]], "supercell_ang": [[4.759, 8.242, 0.0], [-4.759, 8.242, 0.0], [0.0, -5.495, 8.663]], "atoms": ["Au 0.00 0.00 0.00 → 0.87 -0.27 1.21", "O 1.56 0.16 2.30 → 1.72 -0.09 2.95", "Al 2.30 -1.38 1.47 → 2.44 -1.64 2.32", "Al -2.48 1.42 -0.96 → -0.24 0.06 -0.96", "O 3.93 -1.43 2.30 → 4.12 -1.39 2.29", "O 1.35 -2.72 2.36 → 1.24 -2.87 2.34", "O -2.13 0.09 0.19 → -1.76 -0.05 0.10", "Al 2.28 1.43 3.62 → 2.30 1.44 3.71", "O -1.04 1.45 -2.10 → -0.86 1.36 -2.09", "O -1.70 2.72 0.11 → -1.57 2.79 0.15", "Al -0.09 0.05 3.14 → -0.20 0.02 3.39", "O 1.04 -1.73 0.14 → 0.55 -1.55 -0.27", "O -0.94 -1.27 -2.15 → -0.95 -1.16 -2.16", "O -3.32 0.14 -2.04 → -3.43 0.08 -2.04", "O -3.23 2.78 -2.02 → -3.21 2.91 -2.03", "O 1.44 0.02 -2.17 → 1.30 0.03 -2.06", "O -4.09 1.52 0.10 → -4.13 1.54 0.13", "Al 2.28 1.43 0.97 → 2.41 1.54 0.83", "O 2.98 -0.07 0.13 → 3.03 0.09 -0.04", "O 3.11 -2.62 0.12 → 2.97 -2.56 0.19", "O 0.74 1.91 0.14 → 0.63 1.64 0.02", "O 3.01 -2.81 4.47 → 2.95 -2.63 4.23", "O 3.18 0.02 4.42 → 3.29 0.08 4.54", "Al -2.48 1.45 -3.26 → -2.51 1.44 -2.90", "Al -2.52 1.44 1.37 → -2.48 1.41 0.96", "O 0.60 -1.20 4.46 → 0.52 -1.29 4.60", "O 0.64 1.34 4.49 → 0.60 1.32 4.54", "O -0.86 -1.42 2.28 → -0.91 -1.50 2.40", "Al -0.11 0.03 -3.19 → -0.12 0.04 -3.44", "O 3.75 1.42 2.26 → 3.73 1.41 2.27", "O 1.57 2.69 2.31 → 1.54 2.58 2.26", "Al -2.45 -1.38 -1.22 → -2.52 -1.31 -1.20", "Al 2.27 -4.06 3.18 → 2.27 -4.17 3.18", "Al 2.22 -1.29 -1.22 → 2.28 -1.32 -1.11", "O 3.90 -3.96 2.29 → 3.90 -3.94 2.29", "Al 2.26 -1.32 5.28 → 2.27 -1.29 5.34", "Al 4.67 -2.67 0.96 → 4.65 -2.68 0.92", "Al -0.12 -2.75 0.98 → -0.16 -2.80 0.94", "O -1.01 1.48 2.36 → -1.00 1.41 2.34", "Al -0.05 2.83 -1.23 → -0.12 2.83 -1.22", "Al 4.63 -2.68 3.60 → 4.74 -2.69 3.61", "Al -4.94 2.83 -1.20 → -4.85 2.82 -1.22", "Al -4.95 0.00 -0.70 → -4.84 0.07 -0.72", "Al -2.49 4.27 -0.68 → -2.48 4.19 -0.67", "Al 4.62 0.05 3.18 → 4.72 0.10 3.17", "O -1.77 -2.55 0.13 → -1.80 -2.58 0.14", "Al -0.08 -2.69 3.62 → -0.17 -2.75 3.67", "Al -2.53 -1.31 1.46 → -2.50 -1.35 1.46", "Al -0.06 2.86 1.49 → -0.11 2.81 1.44", "O -4.13 3.99 0.13 → -4.12 4.02 0.14", "O -1.05 4.16 -2.04 → -1.05 4.19 -1.98", "O -5.58 1.31 -2.03 → -5.60 1.39 -2.13"]}, "run_times": ["r²SCAN single point, in the DFT code, 2 runs (81 atoms): 8 s each on 16 vCPUs (AMD EPYC).", "HSE06 single point, in the DFT code, 2 runs (81 atoms): 23 to 24 s each on 16 vCPUs (AMD EPYC).", "RPA+ single point on r²SCAN's orbitals, in the DFT code, 2 runs (81 atoms): 327 to 344 s each on 32 vCPUs (AMD EPYC).", "RPA+ single point on HSE06's orbitals, in the DFT code, 2 runs (81 atoms): 395 to 540 s each on 32 vCPUs (AMD EPYC)."]}